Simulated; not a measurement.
{"formula": "MnInTeO6", "space_group": "Pc", "property": "dielectric response", "method": {"name": "r²SCAN+U (U = 1.7 eV on Mn) finite displacements for the vibrations and the Born charges, by forces and Berry phases, and HSE06 perturbation theory for the electronic permittivity, at 0 K, in its magnetic order", "program": "dft", "known_error": "In our tests of this method on magnetic insulators in which HSE06 gave a value, most of them with a U, the electronic permittivity was typically 5% from the measured one (12 crystals, whose mean errors reached 10%), and the static one typically 7% (15, many measured at room temperature, whose mean errors reached 21%)."}, "notes": ["Perturbation theory here doesn't take r²SCAN with spin, so the electronic permittivity is HSE06's, on the same structure.", "The indices and the reflectance, at normal incidence, hold well below the gap and above the vibrations, and the polarisability is by Clausius and Mossotti's relation. A single permittivity is a mean over directions, and the single index and the reflectance follow from the mean electronic permittivity. The principal indices are listed lowest first, and the birefringence is their spread.", "Tensors have x along a and y in the plane of a and b, and a Born tensor is that of the atom at its site's listed position, with a row for each direction of the field. An element's sites are numbered in the structure's order.", "The listed frequencies are harmonic, at Γ and transverse, with each degenerate set given once. Stability away from Γ wasn't calculated.", "The static permittivity is for a cell that keeps its shape, so it leaves out any part from a piezoelectric strain.", "The values leave out spin–orbit coupling.", "The remaining notes are on the crystal's structure and ground state.", "In our tests on oxides, the gap in r²SCAN with a U missed measured ones by 0.5 eV on average, and was about as often too wide as too narrow.", "r²SCAN+U can choose the wrong magnetic order, or give one to a crystal that really has none.", "With a U, an order of the d orbitals can distort a crystal far more than it really does."], "caution": "Some of these results are doubtful; see the notes after them.", "values": {"static_permittivity": 12.8, "electronic_permittivity": 4.52, "ionic_permittivity": 8.3, "refractive_index": 2.13, "principal_refractive_indices": [2.062, 2.071, 2.242], "birefringence": 0.18, "reflectance_below_the_gap": 0.13, "electronic_polarisability_Å3_per_formula_unit": 13.5, "static_permittivity_tensor": [[12.3, 0, -0.4], [0, 12.7, 0], [-0.4, 0, 13.5]], "electronic_permittivity_tensor": [[4.31, 0, -0.2], [0, 4.29, 0], [-0.2, 0, 4.97]], "born_charges_e": [{"site": "Mn", "mean": 3.64, "tensor": [[3.26, -0.53, -0.4], [-0.55, 3.27, -0.23], [-0.32, -0.27, 4.38]]}, {"site": "In", "mean": 3.52, "tensor": [[3.45, -0.4, -0.05], [-0.39, 3.44, -0.17], [0.05, 0.21, 3.68]]}, {"site": "Te", "mean": 5.66, "tensor": [[5.37, -0.89, -0.03], [-0.87, 5.35, -0.15], [-0.3, 0.68, 6.25]]}, {"site": "O1", "mean": -2.18, "tensor": [[-1.81, -0.64, 0.11], [-0.57, -1.7, 0.14], [0.27, 0.25, -3.04]]}, {"site": "O2", "mean": -2.15, "tensor": [[-2.09, -0.79, -0.38], [-0.86, -2.08, -0.19], [-0.47, -0.38, -2.28]]}, {"site": "O3", "mean": -2.03, "tensor": [[-2.15, -0.89, 0.01], [-0.88, -2.16, -0.03], [0.12, 0.11, -1.78]]}, {"site": "O4", "mean": -2.12, "tensor": [[-1.77, -0.39, 0.06], [-0.44, -1.88, 0.09], [-0.14, -0.19, -2.72]]}, {"site": "O5", "mean": -2.14, "tensor": [[-2.1, -0.86, 0.3], [-0.78, -2.1, 0.46], [0.33, 0.41, -2.22]]}, {"site": "O6", "mean": -2.2, "tensor": [[-2.18, -1.09, 0.37], [-1.05, -2.14, 0.32], [0.46, 0.46, -2.27]]}], "infrared_active_frequencies_cm-1": [96, 96, 102, 131, 137, 149, 162, 176, 177, 219, 238, 240, 247, 254, 260, 265, 275, 283, 286, 291, 296, 298, 319, 326, 336, 380, 389, 420, 428, 429, 461, 463, 490, 499, 521, 531, 547, 562, 577, 578, 596, 597, 600, 619, 634, 638, 655, 714, 720, 757, 770], "permittivity_that_each_adds": [0.02, 0.02, 0.05, 0.21, 0.09, 0.03, 0.17, 0.49, 0.38, 0.0, 0.11, 0.17, 0.02, 0.05, 0.32, 0.15, 0.17, 0.04, 0.25, 0.41, 0.06, 0.22, 0.69, 0.49, 0.22, 0.0, 0.0, 0.66, 0.02, 1.25, 0.02, 0.01, 0.09, 0.29, 0.01, 0.03, 0.03, 0.06, 0.0, 0.02, 0.11, 0.09, 0.11, 0.4, 0.0, 0.07, 0.14, 0.02, 0.02, 0.02, 0.0], "other_optical_frequencies_cm-1": [], "highest_polar_longitudinal_frequency_cm-1": 781}, "structure": {"cell": {"a": 4.721, "b": 4.724, "c": 10.329, "beta": 115.04}, "sites": [["Mn", "2a", 0, 0.2396, 0], ["In", "2a", 0.3366, 0.2671, 0.3326], ["Te", "2a", 0.6701, 0.2392, 0.666], ["O", "2a", 0.016, 0.4121, 0.8322], ["O", "2a", 0.3342, 0.0458, 0.5136], ["O", "2a", 0.3824, 0.4753, 0.1626], ["O", "2a", 0.6484, 0.0468, 0.8238], ["O", "2a", 0.7286, 0.4389, 0.5169], ["O", "2a", 0.9615, 0.0546, 0.1574]], "relaxed_in": "r²SCAN+U (U = 1.7 eV on Mn)", "starting_structure": "a calculated one from the Alexandria database"}, "ground_state": {"method": "r²SCAN+U", "program": "dft", "energy_above_hull_meV_per_atom": 36, "magnetic_order": "antiferromagnetic", "kind_of_order_is_decided_in_this_method": false}, "notes_on_the_results": {"notes": ["Of the 8.30 that the ions add to the mean permittivity, 1.25 comes from the vibration at 429 cm⁻¹ (kinetic energy 81% O and 16% Te) and 0.69 from that at 319 cm⁻¹ (46% O, 34% Mn and 18% Te). The lowest vibration that adds 0.1 or more is at 131 cm⁻¹ (31% Te, 28% O, 24% Mn and 17% In), and adds 0.21. The polar vibrations' mean frequency, weighted by what each adds and taken over inverse squares, is 275 cm⁻¹. That leaves out those under 131 cm⁻¹, which together add only 0.09.", "The lowest optical vibration's kinetic energy is 50% In, 25% O and 24% Te, and the highest one's 98% O.", "Where the gap without exact exchange is narrow or closed, as it is here, HSE06's electronic permittivity can be far off.", "For comparison, the crystal was relaxed again and calculated wholly in PBEsol, with a U of 3.9 eV on Mn. Its volume there is 0.6% larger. Its gap on the k-mesh is then 0.77 eV. That gives a mean electronic permittivity of 6.29 and a static one of 15.1, with the lowest vibration at 87 cm⁻¹. That relaxation, and any run in PBEsol with phonons or Berry phases, count in this record's times, but not in its values.", "The remaining notes are on the crystal's structure and ground state.", "The crystal's relaxation began in space group P4_2nm with 18 atoms in the primitive cell, and didn't keep that symmetry.", "The magnetic order is undecided, since the lowest states are too close to rank with confidence.", "The gap depends on the order: in r²SCAN+U and on the same k-points, another state, with a net moment of 4.0 μB per formula unit, has a gap that is 0.05 eV narrower."]}, "run_times": {"this_property": ["r²SCAN+U finite-difference Γ-point phonons with their ground state (18 atoms, 120 k-points, spin-polarised): 46 min on 16 vCPUs (Intel Xeon).", "r²SCAN+U single point with Berry-phase polarisation, 55 runs (18 atoms, 256 k-points, spin-polarised): 25 to 87 s each on 16 vCPUs, summing to 51 min.", "HSE06 single point (18 atoms, 40 k-points, spin-polarised): 5.8 min on 16 vCPUs (Intel Xeon).", "HSE06 DFPT permittivity and Born charges with their ground state (18 atoms, 40 k-points, further k-points of its own for the field's response, spin-polarised): 8.1 min on 32 vCPUs (AMD EPYC).", "PBEsol+U single point, 5 runs (spin-polarised): from 18 s (36 atoms, 24 k-points) to 72 s (36 atoms, 96 k-points) on 16 vCPUs (AMD EPYC), summing to 3.2 min.", "PBEsol+U search for the lowest filling of the orbitals (36 atoms, 6 k-points, spin-polarised, light settings): 43 s on 4 vCPUs (AMD EPYC).", "PBEsol+U relaxation (36 atoms, 54 k-points, spin-polarised, 7 steps): 1.8 min on 16 vCPUs (AMD EPYC).", "PBEsol+U single point with band energies, 3 runs (18 atoms, 180 k-points, spin-polarised): from 23 s (bands at 30 k-points) to 56 s (bands at 262 k-points) on 16 vCPUs (AMD EPYC), summing to 1.9 min.", "PBEsol+U DFPT Γ-point phonons, permittivity and Born charges with their ground state (18 atoms, 120 k-points, further k-points of its own for the field's response, spin-polarised): 6.1 min on 16 vCPUs (Intel Xeon).", "Together these used 35 vCPU-hours."]}}